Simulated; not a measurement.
{"formula": "Ba2VN3", "space_group": "Cmce", "property": "point defect", "of": {"defect": "V vacancy"}, "method": {"name": "r²SCAN supercell at one k-point, searched from several starting structures in PBEsol, corrected for its size, and set against HSE06's band edges", "program": "VASP 6.6.1, with our DFT code for the band edges and the permittivity, our DFT code for the search for higher spins, and pydefect 0.10.1 for the correction"}, "notes": ["Charges from +3 to −5 were calculated, in a supercell of 72 atoms whose images lie 10.6 Å apart. There, at one mean-value k-point, away from Γ, VASP relaxed 62 defect structures with PBEsol, and then, with r²SCAN, the best at each charge that the defect held. A relaxation stops, often at its first step in the second functional, once it is predicted to gain under 4 meV more in the first or 8 meV in the second, and that gain is counted. One that runs out of steps may have up to 50 meV left. The size correction (after Kumagai and Oba) uses a static permittivity of 18 to 26 by axis.", "At a charge of −3 or above, the vacancy's holes can bond the anions around it in many ways. So further starting structures brought those anions together, or moved one towards the empty site. The most promising new structures, if any, were also relaxed in r²SCAN, and count where it finds them clearly lower. A still lower one isn't ruled out.", "N₂ is taken as no richer than at 1000 K and 1 bar, and all else is at 0 K.", "The remaining notes are on the crystal's structure and ground state.", "The gap in r²SCAN is typically 20 to 30% too narrow, by our tests."], "caution": "The crystal's structure or ground state is in some doubt; see the notes after the results.", "values": {"host_band_gap_eV": 2.4, "stable_charges": [3, 1, -1, -2], "further_charges_may_be_stable": true, "transition_levels": [{"charges": "+3/+1", "above_valence_band_eV": 0.62, "below_conduction_band_eV": 1.78}, {"charges": "+1/-1", "above_valence_band_eV": 1.57, "below_conduction_band_eV": 0.83}, {"charges": "-1/-2", "above_valence_band_eV": 2.08, "below_conduction_band_eV": 0.32}], "formation_energy_with_fermi_level_at_valence_band_top_eV": {"+3": 0.47, "+2": 1.28, "+1": 1.72, "0": 3.29, "-1": 4.86, "-2": 6.94, "-3": 9.47, "-4": 11.9, "-5": 14.19}, "formation_energy_with_fermi_level_in_mid_gap_eV": 2.92, "growth_for_these_energies": {"favours_the_defect": "most", "chemical_potentials_from_elements_at_0_K_eV": {"V": -3.93}, "in_equilibrium_with": ["N₂ gas at 1000 K and 1 bar", "solid Ba₁₂N₇ from our own calculations"]}, "opposite_growth": {"chemical_potentials_from_elements_at_0_K_eV": {"V": -0.41}, "in_equilibrium_with": ["elemental Ba", "solid V₂N from the Materials Project"], "adds_to_formation_energy_eV": 3.52}, "unpaired_electrons": {"+3": 0, "+1": 0, "-1": 2, "-2": 1}, "capture_of_a_carrier": {"charge_before": -1, "captures": "hole", "zero_phonon_line_eV": 1.57, "relaxation_energy_eV": 0.71, "mean_phonon_energy_meV": null, "huang_rhys_factor": null, "classical_barrier_to_nonradiative_capture_eV": null, "emission_peak_if_radiative_eV": 0.86, "emission_width_at_300_K_eV": 0.59}}, "structure": {"cell": {"a": 5.885, "b": 11.576, "c": 12.998}, "sites": [["Ba", "8f", 0, 0.0558, 0.1456], ["Ba", "8f", 0, 0.1411, 0.5775], ["V", "8f", 0, 0.245, 0.3321], ["N", "8e", 0.25, 0.277, 0.25], ["N", "8f", 0, 0.0961, 0.3658], ["N", "8f", 0, 0.1665, 0.9426]], "relaxed_in": "r²SCAN", "starting_structure": "a calculated one from the Materials Project"}, "ground_state": {"method": "r²SCAN", "program": "our DFT code", "energy_above_hull_meV_per_atom": 0, "magnetic_order": "none"}, "notes_on_the_results": {"notes": ["Aligned by the mean electrostatic potential, HSE06's valence-band top lies 0.40 eV below r²SCAN's, and its conduction-band bottom 0.26 eV above r²SCAN's, whose gap is 1.75 eV with the supercell's settings. Unless it is said below, a deep level stays put while those edges move, so its depth changes by that edge's shift.", "The level (+3/+1) takes more than one electron at once (negative U), and there the charge +2 lies 0.19 eV higher. The level (+1/−1) takes more than one electron at once, but there the charge 0 lies 0.00 eV higher, so near that a negative U isn't shown.", "At a charge of −2, with one unpaired electron and 66% of the atoms' spin on two N, one N atom nearby moves 1.9 Å, into the empty site, and then has 1 N at 1.27 Å. At a charge of −1, with two unpaired electrons and 75% of the atoms' spin on two N, one N atom nearby moves 1.6 Å, into the empty site, and then has 1 N at 1.25 Å. At a charge of +1, one N atom nearby moves 2.0 Å, into the empty site, and then has 2 N at 1.29 to 1.35 Å. At a charge of +3, one N atom nearby moves 2.3 Å, into the empty site, and then has 3 N at 1.32 to 1.37 Å.", "At a charge of −5 it or the atoms near it can rearrange, but the best such structure that was found misses being stable by 0.04 eV where it comes nearest: its 4 nearest N (at first 1.76 to 1.86 Å away) move by 0.3 to 0.7 Å outwards.", "Where a closed shell's last filled and first empty orbitals lay close in energy and were at least partly localised, our DFT code relaxed it in r²SCAN both without spin and as a triplet. For the charge of −1, where they lay 0.24 eV apart, the triplet was then relaxed in VASP too, and there it lies 0.40 eV lower than the closed shell, and so takes its place. No state with opposed spins and no net moment was sought.", "At a charge of −1 the defect can capture a hole from the valence-band top, which frees 1.57 eV. The atoms then move, and give 0.71 eV to phonons, so the emission peaks at 0.86 eV. Of that relaxation, 0.18 eV is the correction for the cell's size, mostly for the ions' polarisation beyond it. The motion and its forces are only those within the cell. By the forces that set off that motion, the phonons' mean energy is 81 meV, and so the Huang–Rhys factor is 8.7. That makes the band 0.57 eV wide at half its height in the cold, and 0.59 eV at 300 K. The two states' parabolas cross 0.26 eV up, which is the classical barrier to capture without light. Any error in HSE06's gap passes into these energies. This capture is at the level (0/−1), 1.57 eV above the valence-band top and 0.84 eV below the conduction-band bottom. That isn't among the levels above, since the state at a charge of 0 misses being stable by 0.00 eV where it comes nearest. In that state, with one unpaired electron and 80% of the atoms' spin on two N, one N atom nearby moves 1.9 Å, into the empty site, and then has 1 N at 1.20 Å. The atoms' path between the two charges isn't known, so the phonons' energy, the Huang–Rhys factor and the barrier can't be trusted. In our tests in GaN, this method's emission peaks were 0.15 to 0.9 eV too low.", "The size correction reaches 2.7 eV, so the energy at a charge of −4 and −5 is less sure. Each charge's spin was chosen at a k-point that splits degenerate levels, and in PBEsol unless another came close there or a triplet was run as above, so a higher one may be the true one. At a charge of +3 it has in effect become N on V's site beside a vacancy of N. No barrier to that change was calculated, so a plain vacancy may persist, with other levels. Only the nearest neighbours are listed, so longer bonds may be left out. HSE06 often makes so wide a gap too narrow, by a few tenths of an eV or, in the widest, by over 2 eV, so levels may lie further from one edge or both than is given, and one just inside the true gap may be missed. The edges' error also passes into the formation energies of charged states, and of those with a shallow or localised carrier.", "The remaining notes are on the crystal's structure and ground state.", "Learned potentials relaxed some other structures of this formula and put them higher, and DFT didn't calculate them, so one may still be lower."], "on_the_method": {"known_error": "This sort of defect wasn't checked systematically, but donors' levels deeper than 0.1 eV were 0.4 eV from measured ones on average, and anion vacancies' 0.6 eV; formation energies were 0.5 eV off for Schottky and Frenkel pairs, nearly all in halides, and a like calculation of neutral oxygen vacancies was 0.8 eV off."}}, "run_times": {"this_property": ["Our DFT code, r²SCAN single point (24 atoms, 24 k-points): 13 s on 4 vCPUs (AMD EPYC).", "Our DFT code, HSE06 single point with band energies (24 atoms, 24 k-points, bands at 1 k-point): 3.1 min on 16 vCPUs (AMD EPYC).", "Our DFT code, r²SCAN single point with band energies (24 atoms, 75 k-points, bands at 4 k-points): 8 s on 16 vCPUs (AMD EPYC).", "Our DFT code, r²SCAN DFPT Γ-point phonons, permittivity and Born charges with their ground state (24 atoms, 48 k-points, further k-points of its own for the field's response): 1.9 min on 16 vCPUs (AMD EPYC).", "pydefect, finite-size charge corrections, 73 runs: 2 to 5 s each on 4 vCPUs, summing to 2.6 min.", "Our DFT code, r²SCAN relaxation of a supercell's atoms, to compare its spins, 2 runs (71 atoms, 1 k-point): 2.6 min (3 steps) and 7.2 min (spin-polarised, 5 steps) on 4 vCPUs (Intel Xeon).", "Its runs, timed or not, include those on the perfect crystal, and any on an element, but not those behind its hull of competing phases."]}}